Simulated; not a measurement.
{"formula": "Cs4BaNp3O12", "space_group": "Im-3m", "property": "Mössbauer parameters", "of": {"nucleus": "237Np"}, "method": {"name": "r²SCAN", "program": "dft", "known_error": "In our tests its isomer shifts missed 6 measured ones by 6 mm/s on average, of a range of 92."}, "notes": ["The parameters are for atoms at rest. They are calculated with harder PAW data than usual. Velocities are for the γ ray of 59.54 keV. They are calculated without the U, on the structure and in the magnetic order that r²SCAN+U gave. The coupling is eQVzz, for the ground level's tabulated quadrupole moment Q of +3886 mb (Stone, IAEA, INDC(NDS)-0833, 2021).", "The isomer shift is against NpAl₂, from the density at the nucleus by a straight line that is fitted to the measured shifts of 6 sites. So few sites, of which only one is in a metal, make the known error itself unsure. The one of Np(VI) was missed by 16 mm/s when it was left out of the fit. We haven't compared this nucleus's calculated couplings with measured ones.", "Spin–orbit coupling is left out, which can move the gradients at and beside Np. In our tests it moved some heavy elements' by next to nothing, and Bi's in Bi₂Se₃ by over half.", "The gradients are those of the magnetic state, whose order, uneven filling of the orbitals or slight distortion can give a site a gradient or an asymmetry that the structure's symmetry forbids.", "The remaining notes are on the crystal's structure and ground state.", "The ground state's moments on neptunium are the spins alone, without the orbital moments that spin–orbit coupling brings. The real moments on neptunium, and their order, may be quite different, or they may vanish.", "With spin–orbit coupling a gap in r²SCAN+U is usually too narrow, so it needn't be nearer the real one than the gap without.", "r²SCAN+U can choose the wrong magnetic order, or give one to a crystal that really has none."], "caution": "The crystal's structure or ground state is in some doubt; see the notes after the results.", "values": {"sites": {"Np": {"isomer_shift_mm_per_s": -55, "quadrupole_coupling_mm_per_s": null}}}, "structure": {"cell": {"a": 8.953}, "sites": [["Cs", "8c", 0.25, 0.25, 0.25], ["Ba", "2a", 0, 0, 0], ["Np", "6b", 0, 0.5, 0.5], ["O", "12d", 0.25, 0, 0.5], ["O", "12e", 0.2896, 0, 0]], "relaxed_in": "r²SCAN+U (U = 1 eV on Np)", "starting_structure": "a calculated one from the Alexandria database"}, "ground_state": {"method": "r²SCAN+U", "program": "dft", "energy_above_hull_meV_per_atom": 49, "magnetic_order": "antiferromagnetic"}, "notes_on_the_results": {"notes": ["At Np the calculation gives a quadrupole coupling eQVzz of +95.49 mm/s, from Vzz = +48.8 along ⟨100⟩ (towards a neighbouring O) and η = 0, with Vzz in 10²¹ V/m².", "No quadrupole coupling is given as a value, since the f shell may be partly filled, and this calculation can't be relied on for which of its orbitals are filled.", "No hyperfine field is given, since at Np it usually comes mostly from the 5f electrons' orbital moment, which needs spin–orbit coupling.", "The remaining notes are on the crystal's structure and ground state.", "The electrons with a U may settle in several states, and this is the lowest that a search found in this cell.", "The ground state's band edges weren't searched for again with spin–orbit coupling, so its gap with that may be too wide."]}, "run_times": {"this_property": ["r²SCAN single point, 2 runs (40 atoms, spin-polarised): 29 s (3×3×3 k-mesh) and 50 s (54 k-points) on 16 vCPUs (AMD EPYC).", "r²SCAN single point with electric field gradients (40 atoms, 54 k-points, spin-polarised, 800 eV cutoff): 2.4 min on 16 vCPUs (Intel Xeon).", "Together these used 59 vCPU-minutes."]}}